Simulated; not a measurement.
{"formula": "NiSb2O6", "space_group": "P4_2/mnm", "property": "band gap and magnetic moments under pressure", "method": {"name": "r²SCAN+U (U = 2.4 eV on Ni), from cells of slightly less and more volume with the shape and atoms relaxed, at 0 K", "program": "dft", "known_error": "In our tests of r²SCAN on nine mostly stiff crystals without moments, the gap's dE/d ln V was on average 1.0 eV from the measured one and its dE/dP 7 meV per GPa, though a soft crystal's error per GPa can be many times that, and those tests say nothing of a magnet's slopes."}, "notes": ["The slopes leave out spin–orbit coupling, which can change them.", "The remaining notes are on the crystal's structure and ground state.", "In our tests on oxides of divalent Mn or Ni, the gap in r²SCAN with a U was mostly too narrow, by up to 1.8 eV.", "r²SCAN+U can choose the wrong magnetic order, or give one to a crystal that really has none."], "caution": "Some of these results are doubtful; see the notes after them.", "structure": {"cell": {"a": 4.661, "c": 9.256}, "sites": [["Ni", "2a", 0, 0, 0], ["Sb", "4e", 0, 0, 0.3323], ["O", "4f", 0.3097, 0.3097, 0], ["O", "8j", 0.302, 0.302, 0.3284]], "relaxed_in": "r²SCAN+U (U = 2.4 eV on Ni)", "starting_structure": "a calculated one from the Materials Project"}, "values": {"gap_slope_with_pressure_meV_per_GPa": null, "gap_slope_with_log_volume_eV": null, "least_direct_gap_slope_with_log_volume_eV": null, "log_moment_slope_with_log_volume": -0.02, "hydrostatic_bulk_modulus_GPa": 199}, "ground_state": {"method": "r²SCAN+U", "program": "dft", "energy_above_hull_meV_per_atom": 0, "band_gap_eV": 1.94, "band_gap_with_spin_orbit_eV": 1.94, "magnetic_order": "antiferromagnetic"}, "notes_on_the_results": {"notes": ["With 2% less and more volume (steps of 0.02 in ln V), and the shape and atoms relaxed, in the same magnetic order, the pressure changes by +4.18 and −3.77 GPa, which is a bulk modulus of 199 GPa. Each 1% of volume changes a by 0.40% and c by 0.21%.", "The r²SCAN+U gap changes by +138 meV when squeezed and by −170 meV when stretched. Those make no single slope. The squeezed side alone gives a dE/d ln V of −6.88 eV and the stretched side −8.52, and neither counts as a result.", "The least direct gap changes by +152 meV when squeezed and by −200 meV when stretched. Those make no single slope. The squeezed side alone gives a dE/d ln V of −7.60 eV and the stretched side −10.00, and neither counts as a result.", "The integral of the spin density's size, which is 0.23 μB per atom, changes by +0.03% when squeezed and by −0.03% when stretched, so d ln m/d ln V is −0.02."]}, "run_times": {"this_property": ["r²SCAN+U relaxation in a fixed cell, 6 runs (36 atoms, 90 k-points, spin-polarised): from 54 s (3 steps) to 96 s (5 steps) on 16 vCPUs (AMD EPYC), summing to 7.3 min.", "r²SCAN+U single point with band energies, 3 runs (36 atoms, 90 k-points, spin-polarised): from 69 s (bands at 53 k-points) to 77 s (bands at 41 k-points) on 16 vCPUs (AMD EPYC), summing to 3.6 min.", "Together these used 2.9 vCPU-hours."]}}